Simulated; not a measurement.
{"formula": "ZnV2O2F8", "space_group": "P-1", "property": "Seebeck coefficient against doping and temperature", "of": {"carriers": "holes"}, "method": {"name": "Boltzmann equation at a constant relaxation time, on r²SCAN's bands with spin–orbit coupling and without rVV10", "program": "The DFT code and BoltzTraP2 26.3.1", "known_error": "In our only tests with gaps over 1 eV in r²SCAN, on three oxides and TiCoSb, whose gaps reach 2.2 eV, it fell short of all 14 measured coefficients, typically by a third."}, "notes": ["BoltzTraP2 interpolated the bands from 161 k-points that symmetry leaves distinct, and misses further points near the edges by about 2 meV.", "Each mass is that of one parabolic band with as many holes and the same conductivity or Seebeck coefficient.", "The values without an axis are for grains of all orientations side by side. In so low a symmetry the axes are the conductivity's principal ones, which are found anew at each doping and temperature.", "While one sign of carrier conducts, the coefficient depends on how the relaxation time changes with energy, and not on its length. The second set of values has scattering in proportion to the density of states, which in doped crystals missed measurements by more, nearly always falling short, and sometimes had the wrong sign.", "Doping only moves the Fermi level in the static crystal's bands, which is crude at 10²¹ per cm³. Phonon drag and polarons are left out, and whether the crystal can be so doped or so heated isn't calculated.", "The remaining notes are on the crystal's structure and ground state.", "In our tests on thirteen oxides of pentavalent V, the gap in r²SCAN was from 13% narrower than the measured one to 30% wider, and more often wider."], "caution": "Some of these results are doubtful; see the notes after them.", "structure": {"cell": {"a": 5.179, "b": 5.351, "c": 6.692, "alpha": 78.01, "beta": 80.04, "gamma": 74.88}, "sites": [["Zn", "1a", 0, 0, 0], ["V", "2i", 0.3657, 0.3536, 0.2285], ["O", "2i", 0.3658, 0.301, 0.4651], ["F", "2i", 0.1, 0.6567, 0.1935], ["F", "2i", 0.1221, 0.1752, 0.195], ["F", "2i", 0.3702, 0.9283, 0.8461], ["F", "2i", 0.3895, 0.4503, 0.8652]], "relaxed_in": "r²SCAN+rVV10", "starting_structure": "a guess, made by putting other elements into another crystal's structure, and relaxing or resizing it with learned potentials"}, "values": {"net_doping_per_cm3": [1e+18, 1e+19, 1e+20, 1e+21], "seebeck_coefficient_microvolt_per_K": {"300 K": [762, 564, 366, 174], "600 K": [829, 631, 432, 235], "900 K": [866, 667, 469, 271]}, "seebeck_coefficient_with_scattering_by_density_of_states_microvolt_per_K": {"300 K": [698, 500, 304, 121], "600 K": [789, 590, 392, 198], "900 K": [836, 637, 439, 242]}, "seebeck_coefficient_by_axis_microvolt_per_K": {"best conducting": {"300 K": [754, 556, 358, 162], "600 K": [811, 613, 415, 216], "900 K": [847, 648, 450, 251]}, "second": {"300 K": [766, 567, 370, 183], "600 K": [846, 647, 449, 253], "900 K": [879, 680, 482, 284]}, "third": {"300 K": [888, 690, 493, 303], "600 K": [914, 716, 517, 315], "900 K": [927, 728, 530, 329]}}, "conductivity_over_relaxation_time_1e18_per_ohm_m_s": {"300 K": [0.0046, 0.046, 0.46, 4.0], "600 K": [0.0027, 0.027, 0.27, 2.5], "900 K": [0.0018, 0.018, 0.18, 1.7]}, "conductivity_over_relaxation_time_by_axis_1e18_per_ohm_m_s": {"best conducting": {"300 K": [0.011, 0.11, 1.1, 9.3], "600 K": [0.0056, 0.056, 0.55, 5.0], "900 K": [0.0035, 0.035, 0.35, 3.3]}, "second": {"300 K": [0.0025, 0.025, 0.24, 2.1], "600 K": [0.0016, 0.016, 0.16, 1.5], "900 K": [0.0012, 0.012, 0.12, 1.1]}, "third": {"300 K": [0.00062, 0.0063, 0.063, 0.71], "600 K": [0.00087, 0.0087, 0.087, 0.89], "900 K": [0.00083, 0.0083, 0.083, 0.83]}}, "fermi_level_below_the_valence_band_top_eV": {"300 K": [-0.17, -0.11, -0.05, 0.02], "600 K": [-0.41, -0.29, -0.17, -0.04], "900 K": [-0.66, -0.48, -0.3, -0.12]}, "conductivity_mass_in_electron_masses": {"300 K": [6.1, 6.1, 6.2, 7.0], "600 K": [11, 11, 11, 11], "900 K": [15, 15, 15, 16]}, "seebeck_mass_in_electron_masses": {"300 K": [8.0, 8.0, 8.0, 7.6], "600 K": [6.7, 6.7, 6.7, 6.5], "900 K": [5.9, 5.9, 5.9, 5.8]}, "highest_power_factor_over_relaxation_time_1e10_W_per_m_K2_s": {"300 K": 12, "600 K": 14, "900 K": 13}, "doping_at_that_power_factor_per_cm3": {"300 K": 9e+20, "600 K": 1e+21, "900 K": 1e+21}, "seebeck_coefficient_at_that_power_factor_microvolt_per_K": {"300 K": 183, "600 K": 235, "900 K": 271}, "gap_of_these_bands_eV": 3.55}, "ground_state": {"method": "r²SCAN+rVV10", "program": "dft", "energy_above_hull_meV_per_atom": 0, "magnetic_order": "none"}, "notes_on_the_results": {"notes": ["The holes are so heavy that they may hop rather than move in bands, which the calculation assumes.", "The bands have a gap of 3.55 eV, against a gap of 3.55 eV without spin–orbit coupling.", "Within 0.3 eV of their top, the valence bands have maxima at the zone-boundary point k = (0.5, 0.5, 0.5) (one valley), at a point near k = (0.24, 0.06, 0.17) (2 valleys, 0.11 eV lower), at a point near k = (0.58, 0.37, 0.53) (2 valleys, 0.14 eV lower), at a point near k = (−0.15, 0.22, 0.03) (2 valleys, 0.24 eV lower) and further off at other points. Here k is in the reciprocal axes of the conventional cell. Valleys with a barrier of under 15 meV between them count as one.", "The highest power factor is sought among the dopings of 10¹⁷ to 10²¹ per cm³ that give the coefficient the carriers' own sign, and leave the Fermi level within 0.5 eV of the gap. At 600 and 900 K it is still rising at one of those limits.", "The remaining notes are on the crystal's structure and ground state.", "The crystal's relaxation moved far from the starting structure."]}, "run_times": {"this_property": ["r²SCAN single point (13 atoms, 60 k-points): 8 s on 4 vCPUs (AMD EPYC).", "r²SCAN single point (13 atoms, 245 k-points): 11 s on 16 vCPUs (AMD EPYC).", "r²SCAN single point with band energies (13 atoms, 60 k-points, bands at 195 k-points): 9 s on 16 vCPUs (AMD EPYC).", "r²SCAN single point with band energies (13 atoms, 60 k-points, bands at 51 k-points): 20 s on 4 vCPUs (AMD EPYC).", "r²SCAN+SOC single point with band energies, 2 runs (13 atoms, 60 k-points): 19 s (bands at 74 k-points) and 23 s (bands at 123 k-points) on 16 vCPUs (AMD EPYC).", "BoltzTraP2, band interpolation and Boltzmann transport (13 atoms, 14 bands, 161 irreducible k-points): 6 s on 4 vCPUs (AMD EPYC).", "BoltzTraP2, band interpolation and search for valleys (13 atoms, 14 bands, 161 irreducible k-points): 3 s on 4 vCPUs (AMD EPYC).", "Together these used 19 vCPU-minutes."]}}